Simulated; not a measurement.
{"formula": "NaBa3RuO6", "space_group": "R-3c", "property": "relaxed structure and formation energy", "method": {"name": "r²SCAN", "program": "dft", "known_error": "On oxides and halides in our tests, it missed measured formation enthalpies by 0.07 eV per atom and volumes by 1% on average. Its competing phases and elements may have used any of our builds. Put on one zero, their energies agreed within 0.13 meV per atom in nine of ten, but about one magnetic run in fifty ended in another state."}, "notes": ["A learned potential took the relaxation's first steps, and DFT finished it. No distortion of lower symmetry was looked for, except any that an order of spins or orbitals brings, so the crystal may be unstable against one.", "The hull is built from a list of measured and predicted phases of these elements, in the same method. Most of those were relaxed by a learned potential and then loosely by DFT, which in a few left the potential's cell as it was.", "In our tests the cohesive energies of 22 transition metals missed by 0.4 eV per atom on average, and a compound carries its elements' errors in proportion.", "The formation energy is relative to bcc Na, bcc Ba, hcp Ru and O₂ molecules.", "Our list of phases has no other structure of this formula, so none was compared.", "The calculation leaves out spin–orbit coupling, which is strong on Ru, and can change or remove the moments, and with them the order and any gap.", "r²SCAN can choose the wrong magnetic order, or give one to a crystal that really has none."], "caution": "Some of these results are doubtful; see the notes after them.", "values": {"formation_energy_eV_per_atom": -2.359, "energy_above_hull_meV_per_atom": 0, "cohesive_energy_eV_per_atom": 5.13, "band_gap_eV": 1.65, "gap_is_direct": false, "least_direct_gap_eV": 1.66, "density_g_per_cm3": 5.95, "volume_Å3_per_atom": 16.03, "magnetic_order": "antiferromagnetic", "kind_of_order_is_decided_in_this_method": true, "net_moment_μB_per_formula_unit": 0.0, "dimensions_of_bonding": 3, "is_polar": false, "nearest_neighbours_Å": {"Ru–O": 1.99, "Na–O": 2.41, "Ba–O": 2.71}, "neighbours": {"Na": "6 O at 2.41 Å [distorted NaO₆ trigonal prism]", "Ba": "8 O at 2.71 to 2.89 Å", "Ru": "6 O at 1.99 Å [RuO₆ octahedron]", "O": "1 Ru at 1.99 Å, 1 Na at 2.41 Å and 4 Ba at 2.71 to 2.89 Å"}, "shortest_distances_of_other_pairs_Å": {"Na–Ru": 2.97, "Ba–Ru": 3.42, "Na–Ba": 3.62, "Ba–Ba": 3.82}, "lowest_mixture_of_other_formulas": [{"formula": "NaBa4Ru2O9", "space_group": "P321", "share_of_atoms": 0.416, "formation_energy_eV_per_atom": -2.282, "structure_is_by_analogy": true}, {"formula": "Na2Ba4Ru2O11", "space_group": "Amm2", "share_of_atoms": 0.247, "formation_energy_eV_per_atom": -2.129, "structure_is_by_analogy": true}, {"formula": "BaO", "space_group": "Fm-3m", "share_of_atoms": 0.234, "formation_energy_eV_per_atom": -2.759, "structure_is_from": "the Materials Project"}, {"formula": "Na3RuO4", "space_group": "C2/m", "share_of_atoms": 0.104, "formation_energy_eV_per_atom": -1.598, "structure_is_from": "the Materials Project"}], "energy_above_that_mixture_meV_per_atom": -75}, "measured": ["Measured at an unlisted temperature: a = 10.107 Å and c = 11.872 Å (Zeitschrift für Naturforschung B 51, 1204, 1996; COD 2002786). The relaxed volume is 0.7% larger. In the measured cell, the relaxed fractional coordinates put every atom within 0.01 Å of its measured place.", "Measured: volume 15.91 Å³/atom (diffraction)."], "structure": {"cell": {"a": 10.145, "c": 11.867}, "sites": [["Na", "6a", 0, 0, 0.25], ["Ba", "18e", 0.3565, 0, 0.25], ["Ru", "6b", 0, 0, 0], ["O", "36f", 0.0173, 0.1664, 0.4017]], "relaxed_in": "r²SCAN", "before_relaxation": {"source": "a measured one from the Crystallography Open Database", "space_group": "R-3c", "cell": {"a": 10.107, "c": 11.872}, "sites": [["Na", "6a", 0, 0, 0.25], ["Ba", "18e", 0.3568, 0, 0.25], ["Ru", "6b", 0, 0, 0], ["O", "36f", 0.0175, 0.1674, 0.4014]]}}, "notes_on_the_results": {"notes": ["Through its 6 O, Na shares faces with 2 Ru, edges with 9 Ba, and corners with 6 Ba. Through its 8 O, Ba shares faces with 4 Ba and 2 Ru, edges with 3 Na and 4 Ba, and corners with 2 Na, 4 Ba and 2 Ru. Through its 6 O, Ru shares faces with 2 Na and 6 Ba, and corners with 6 Ba.", "The relaxed crystal is itself among the listed phases, one from the Materials Project, and the Materials Project or the COD lists a sample in its space group.", "The band gap is indirect, from a point near k = (0.1, 0.74, 0.06) to Γ. The least direct gap lies at the zone-boundary point k = (0.5, 0, 0.5). Here k is in the reciprocal axes of the conventional cell.", "Without a U, the gap in r²SCAN of a compound with moments on an open d shell can be several times too narrow."]}, "run_times": {"relaxation_and_ground_state": ["The learned potential PET-MAD, first guess at the structure, which DFT may not use (22 atoms): 15 s on 4 vCPUs (Intel Xeon).", "r²SCAN single point, 4 runs (22 atoms, 32 k-points): from 10 s (light settings) to 29 s (spin-polarised) on 4 vCPUs (AMD EPYC), summing to 72 s.", "r²SCAN single point, 6 runs (spin-polarised): from 12 s to 17 s (both of those: 44 atoms, 16 k-points, light settings) on 16 vCPUs (AMD EPYC), summing to 86 s.", "r²SCAN relaxation (22 atoms, 32 k-points, spin-polarised, 5 steps): 14 s on 16 vCPUs (AMD EPYC).", "r²SCAN single point with band energies, 3 runs (22 atoms, 112 k-points, spin-polarised): from 15 s (bands at 15 k-points) to 24 s (bands at 42 k-points) on 16 vCPUs (AMD EPYC), summing to 61 s.", "Together these used 49 vCPU-minutes."]}}